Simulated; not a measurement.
{"formula": "LaCuZnP2", "space_group": "P3m1", "property": "surface energy and band edges", "of": {"face": "(1 1 -2 0)", "termination": "LaCuZnP2, with LaCuZnP2 at 2.03 Å beneath it as cut"}, "method": {"name": "r²SCAN on a slab, with HSE06 for the band edges that are marked so", "program": "dft", "known_error": "In our tests on ten faces, ionisation energies were on average 0.4 eV off in HSE06 and 0.8 in r²SCAN, and up to 1.1 and 1.7 too low (MgO), and seven faces' affinities 0.3 and 0.4 eV off on average, and up to 0.9 and 1.2; the surface energy is untested."}, "notes": ["The slab is bare and stoichiometric. A learned potential (PET-OMat) chose its cut and starting positions, from which r²SCAN relaxed it, with its middle held. A reconstruction may have been missed."], "caution": "The crystal's structure or ground state is in some doubt; see the notes after the results.", "structure": {"cell": {"a": 4.055, "c": 6.789}, "sites": [["La", "1a", 0, 0, 0], ["Cu", "1b", "1/3", "2/3", 0.349], ["Zn", "1c", "2/3", "1/3", 0.6084], ["P", "1b", "1/3", "2/3", 0.7153], ["P", "1c", "2/3", "1/3", 0.2556]], "relaxed_in": "r²SCAN", "starting_structure": "a calculated one from the Alexandria database", "slab": {"atoms": 45, "thickness_A": 18.2, "surface_cell": {"a": 6.79, "b": 7.02, "gamma": 90.0}}}, "values": {"surface_energy_J_per_m2": 0.9, "ionisation_energy_eV": 3.65, "electron_affinity_eV": 3.39, "ionisation_energy_hse06_eV": 3.85, "electron_affinity_hse06_eV": 3.37, "gap_at_face_eV": 0.26, "tensile_surface_stress_averaged_over_directions_N_per_m": 0.5, "outer_atoms_move_out_from_slab_middle_A": {"Cu": -0.45, "P": 0.03, "La": -0.01, "Zn": -0.39}}, "ground_state": {"method": "r²SCAN", "program": "dft", "energy_above_hull_meV_per_atom": 0, "magnetic_order": "none"}, "notes_on_the_results": {"notes": ["The cut breaks 8.4 La–P (2.91 to 3.04 Å), 4.2 Cu–P (2.43 Å) and 4.2 Zn–P (2.45 Å) bonds per nm², besides 4.2 Cu–Zn (2.93 Å) and 4.2 La–Cu (3.33 Å) contacts, for the two new faces together.", "The remaining notes are on the crystal's structure and ground state.", "In r²SCAN, a gap as narrow as this crystal's is often half the real one, or less."]}, "run_times": {"this_property": ["The learned potential PET-OMat, first guess at the structure, which DFT may not use (5 atoms): 9 s on 4 vCPUs (AMD EPYC).", "The learned potential PET-OMat, screening and relaxations of candidate slabs, 5 runs (at most 128 atoms): from 26 s (1 face) to 2.9 min (12 faces) on 16 vCPUs, summing to 5.3 min.", "r²SCAN single point, 15 runs: from 11 s (15 atoms, 196 k-points, cell with vacuum) to 2.3 min (45 atoms, 70 k-points, cell with vacuum) on 16 vCPUs (AMD EPYC), summing to 14 min.", "r²SCAN single point, 11 runs: from 6 s (5 atoms, 245 k-points) to 92 s (5 atoms, 2,268 k-points) on 4 vCPUs (AMD EPYC), summing to 5.9 min.", "r²SCAN relaxation in a fixed cell, 7 runs (cell with vacuum): from 30 s (30 atoms, 12 k-points, 5 steps) to 59 s (45 atoms, 36 k-points, 2 steps) on 16 vCPUs (AMD EPYC), summing to 5.0 min.", "r²SCAN single point with band energies, 3 runs (45 atoms, cell with vacuum): from 87 s (20 k-points, bands at 20 k-points) to 2.4 min (84 k-points, bands at 21 k-points) on 16 vCPUs (AMD EPYC), summing to 5.7 min.", "r²SCAN single point with band energies, 2 runs (5 atoms, bands at 1 k-point): 6 s (196 k-points) and 7 s (240 k-points) on 4 vCPUs (AMD EPYC).", "HSE06 single point with band energies (5 atoms, 196 k-points, bands at 2 k-points): 19 s on 16 vCPUs (AMD EPYC).", "HSE06 single point, 3 runs (30 atoms, cell with vacuum): from 78 s (9 k-points) to 1.8 min (8 k-points) on 16 vCPUs (AMD EPYC), summing to 4.7 min.", "Together these used 9.8 vCPU-hours.", "These runs were for 5 cuts of its faces together."]}}